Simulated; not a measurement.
{"series": "The ions of Ge(tBu)X3, in the gas", "what_changes": "the ligand X", "about": "These values are gathered from the members' own records, and the series may have further members that aren't given here. A pair of members is compared in the methods that have both. The methods disagree on it if two put it in opposite orders, each by more than any stated margin, and it's otherwise too close to tell if one is within that margin. Signs are counted likewise. A percentage is null where the mean size is within the margin. Agreement between methods doesn't show that they're right.", "quantities": [{"quantity": "the vertical ionisation energy, in eV", "methods_and_checks": ["Single points in PySCF, in a triple-zeta basis with diffuse functions (quadruple zeta for CCSD(T)), on ωB97X-D3(BJ) structures, with a shared spin–orbit shift and, unless the value is vertical, zero-point energy. A member may never have been made. The check that follows covers only the members that are marked as within it. On 58 measured vertical ionisation energies of main-group molecules (all closed-shell, and mostly halides, hydrides and organics), ωB97M-V is off by a mean of 0.14 eV (1.3%), which passes the limit of 3% that was set beforehand, as do its trends."], "members": [{"member": "GeH3(tBu) (X = H)", "ωB97M-V": 9.69, "PBE0-D3(BJ)": 9.53, "r²SCAN-D4": 9.41, "B2GP-PLYP-D3(BJ)": 9.71, "CCSD(T)": 9.84}, {"member": "GeMe3(tBu) (X = Me)", "ωB97M-V": 8.98, "PBE0-D3(BJ)": 8.77, "r²SCAN-D4": 8.62, "B2GP-PLYP-D3(BJ)": 8.97}, {"member": "Ge(tBu)Cl3 (X = Cl)", "ωB97M-V": 10.35, "PBE0-D3(BJ)": 10.1, "r²SCAN-D4": 9.89, "B2GP-PLYP-D3(BJ)": 10.34}], "agreement": {"margin": 0.05, "all methods": {"on_each_member's_sign": {"agree": 3, "disagree": 0}, "on_each_pair's_order": {"agree": 3, "disagree": 0}}, "PBE0-D3(BJ) against ωB97M-V": {"on_each_member's_sign": {"agree": 3, "disagree": 0}, "on_each_pair's_order": {"agree": 3, "disagree": 0}, "mean_difference": -0.207, "mean_absolute_difference_as_percent_of_the_mean_size": 2.1, "mean_absolute_difference_in_changes_between_members_as_percent_of_their_mean_size": 6.6}, "r²SCAN-D4 against ωB97M-V": {"on_each_member's_sign": {"agree": 3, "disagree": 0}, "on_each_pair's_order": {"agree": 3, "disagree": 0}, "mean_difference": -0.367, "mean_absolute_difference_as_percent_of_the_mean_size": 3.8, "mean_absolute_difference_in_changes_between_members_as_percent_of_their_mean_size": 13.1}, "B2GP-PLYP-D3(BJ) against ωB97M-V": {"on_each_member's_sign": {"agree": 3, "disagree": 0}, "on_each_pair's_order": {"agree": 3, "disagree": 0}, "mean_difference": 0.0, "mean_absolute_difference_as_percent_of_the_mean_size": 0.1, "mean_absolute_difference_in_changes_between_members_as_percent_of_their_mean_size": 2.2}}}, {"quantity": "the adiabatic ionisation energy, in eV", "methods_and_checks": ["Single points in PySCF, in a triple-zeta basis with diffuse functions (quadruple zeta for CCSD(T)), on ωB97X-D3(BJ) structures, with a shared spin–orbit shift and, unless the value is vertical, zero-point energy. A member may never have been made. Each ion has the lowest form that any start reached. Other isomers weren't searched for, and may lie lower. The check that follows covers only the members that are marked as within it. On 34 measured adiabatic ionisation energies of main-group molecules (mostly small hydrides, halides and alkyls, and none of Ga, In, Sn or Zn), ωB97M-V is off by a mean of 0.16 eV (1.6%), which passes the limit of 3% that was set beforehand, as do its trends."], "members": [{"member": "GeH3(tBu) (X = H)", "ωB97M-V": 8.67, "PBE0-D3(BJ)": 8.54, "r²SCAN-D4": 8.45, "B2GP-PLYP-D3(BJ)": 8.69, "CCSD(T)": 8.86}, {"member": "GeMe3(tBu) (X = Me)", "ωB97M-V": 7.97, "PBE0-D3(BJ)": 7.81, "r²SCAN-D4": 7.7, "B2GP-PLYP-D3(BJ)": 8.0}, {"member": "Ge(tBu)Cl3 (X = Cl)", "ωB97M-V": 9.43, "PBE0-D3(BJ)": 9.27, "r²SCAN-D4": 9.14, "B2GP-PLYP-D3(BJ)": 9.47}], "agreement": {"margin": 0.05, "all methods": {"on_each_member's_sign": {"agree": 3, "disagree": 0}, "on_each_pair's_order": {"agree": 3, "disagree": 0}}, "PBE0-D3(BJ) against ωB97M-V": {"on_each_member's_sign": {"agree": 3, "disagree": 0}, "on_each_pair's_order": {"agree": 3, "disagree": 0}, "mean_difference": -0.15, "mean_absolute_difference_as_percent_of_the_mean_size": 1.7, "mean_absolute_difference_in_changes_between_members_as_percent_of_their_mean_size": 2.1}, "r²SCAN-D4 against ωB97M-V": {"on_each_member's_sign": {"agree": 3, "disagree": 0}, "on_each_pair's_order": {"agree": 3, "disagree": 0}, "mean_difference": -0.26, "mean_absolute_difference_as_percent_of_the_mean_size": 3.0, "mean_absolute_difference_in_changes_between_members_as_percent_of_their_mean_size": 4.8}, "B2GP-PLYP-D3(BJ) against ωB97M-V": {"on_each_member's_sign": {"agree": 3, "disagree": 0}, "on_each_pair's_order": {"agree": 3, "disagree": 0}, "mean_difference": 0.03, "mean_absolute_difference_as_percent_of_the_mean_size": 0.3, "mean_absolute_difference_in_changes_between_members_as_percent_of_their_mean_size": 1.4}}}, {"quantity": "the peak of the total cross section for ionisation by electrons, in Å²", "methods_and_checks": ["The binary-encounter-Bethe (BEB) model, on PySCF's Hartree–Fock orbitals with its threshold moved to DFT's ionisation energy, or on G₀W₀'s levels from ωB97X-D3(BJ). Both have core potentials beyond Ne. On 13 measured peak cross sections of main-group molecules (etchants, CO2 and halides of Si, Ga, Ge and Sn), BEB on Hartree–Fock's levels is off by a mean of 1.54 Å² (20.6%), and it misses the limits that were set beforehand (20% in values, 50% in their differences, and 85% of those with the right sign). On those 13, BEB on G₀W₀'s levels is off by 22.7%, and misses the limits too. On 7 more (alcohols, oxides of nitrogen and C2H2), which are too few to judge, the two are off by 12.5% and 20.6%, or 16.1% and 19.5% with a rough value for SiMe4."], "members": [{"member": "GeH3(tBu) (X = H)", "BEB on Hartree–Fock's levels": 15.1, "BEB on G₀W₀'s levels": 16.6}, {"member": "GeMe3(tBu) (X = Me)", "BEB on Hartree–Fock's levels": 22.9, "BEB on G₀W₀'s levels": 25.6}, {"member": "Ge(tBu)Cl3 (X = Cl)", "BEB on Hartree–Fock's levels": 21.7, "BEB on G₀W₀'s levels": 24.6}], "agreement": {"BEB on G₀W₀'s levels against BEB on Hartree–Fock's levels": {"on_each_member's_sign": {"agree": 3, "disagree": 0}, "on_each_pair's_order": {"agree": 3, "disagree": 0}, "mean_difference": 2.37, "mean_absolute_difference_as_percent_of_the_mean_size": 11.9, "mean_absolute_difference_in_changes_between_members_as_percent_of_their_mean_size": 17.9}}}, {"quantity": "the mean static electronic polarisability, in Å³", "methods_and_checks": ["ωB97M-V without its VV10 term, in PySCF, with all electrons in x2c-TZVPPall and diffuse functions. The polarisability is the electronic part alone, from the dipole in small static fields. The check that follows covers only the members that are marked as within it. On 16 measured polarisabilities (of hydrides, halides, three metallocenes and OsO4), ωB97M-V is off by a mean of 0.31 Å³ (3.6%), which passes the limit of 6% that was set beforehand, as do its trends."], "members": [{"member": "GeH3(tBu) (X = H)", "ωB97M-V": 12.6}, {"member": "GeMe3(tBu) (X = Me)", "ωB97M-V": 17.7}, {"member": "Ge(tBu)Cl3 (X = Cl)", "ωB97M-V": 17.9}]}]}